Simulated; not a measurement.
{"formula": "P2H4I3", "space_group": "C2/c", "property": "plasma frequency and Fermi velocity", "method": {"name": "r²SCAN+rVV10", "program": "The DFT code and BoltzTraP2 26.3.1", "known_error": "In our tests on 28 metals, its plasma frequencies missed the measured ones by 13% in the median and were mostly too high, most of all in the magnets Fe and FeSn, at 1.7 and 2.6 times the measured."}, "caution": "Some of these results are doubtful; see the notes after them.", "values": {"plasma_frequency_eV": null, "rms_fermi_velocity_1e5_m_per_s": null, "resistivity_times_mean_free_path_1e-16_ohm_m2": null}, "structure": {"cell": {"a": 12.7, "b": 7.494, "c": 8.72, "beta": 91.89}, "sites": [["P", "8f", 0.1961, 0.0149, 0.1488], ["H", "8f", 0.163, 0.1309, 0.0284], ["H", "8f", 0.224, 0.1515, 0.2549], ["I", "4e", 0, 0.9464, 0.25], ["I", "8f", 0.1163, 0.4535, 0.4455]], "relaxed_in": "r²SCAN+rVV10", "starting_structure": "a calculated one from the Alexandria database"}, "ground_state": {"method": "r²SCAN+rVV10", "program": "dft", "energy_above_hull_meV_per_atom": 90, "magnetic_order": "none"}, "notes_on_the_results": {"notes": ["The sums over the Fermi surface are at 300 K, without spin–orbit coupling. The plasma frequency is Drude's, unscreened. All electrons are taken to have one mean free path λ, which isn't calculated. Correlations that make electrons heavier are left out. The figures below failed a check, so they are only a guide, and aren't given as values.", "The plasma frequency is 3.80 eV at 19° from a, 0.63 at 19° from the normal to the ab plane and 0.27 along b, with a root mean square of 2.23. The root-mean-square velocity is 8.15 × 10⁵ m/s. On their own k-mesh, these sums have 0.066 states per eV and atom at the Fermi level.", "The resistivity times λ is 32.5 × 10⁻¹⁶ Ω m² at 19° from a, 599 at 19° from the normal to the ab plane and 2800 along b, with a harmonic mean of 91.6. A product of over 999 isn't given as a value, since it is only rough, and the k-mesh's noise can make it far too low.", "These figures aren't settled: between the two densest k-meshes that were used, the lowest, the middle and the highest plasma frequency differ by 0.03, 0.06 and 0.37 eV, and their root mean square by 9%.", "These figures fail our check of the slopes at some points, where the interpolated ones are about 17% too shallow.", "The remaining notes are on the crystal's structure and ground state.", "The ground state's bands, in r²SCAN+rVV10, touch or overlap only slightly, and that functional can close a real gap."]}, "run_times": {"this_property": ["r²SCAN+rVV10 single point with band energies, 26 runs (18 atoms, 60 k-points): from 16 s (bands at 53 k-points) to 4.2 min (bands at 1,580 k-points) on 16 vCPUs (Intel Xeon), summing to 43 min.", "BoltzTraP2, band interpolation and Boltzmann transport, 5 runs (18 atoms, 2 bands): from 2 s (53 irreducible k-points) to 38 s (2,769 irreducible k-points) on 4 vCPUs (AMD EPYC), summing to 52 s.", "BoltzTraP2, band interpolation and Boltzmann transport, 2 runs (18 atoms, 2 bands): 1.8 min (7,900 irreducible k-points) and 19 min (16,790 irreducible k-points) on 32 vCPUs.", "Together these used 22 vCPU-hours."]}}